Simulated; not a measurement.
{"formula": "La6IrO12", "space_group": "R-3", "property": "infrared spectrum", "method": {"name": "r²SCAN, from the harmonic vibrations at Γ and the Born charges, with those charges from Berry phases, and with the electronic permittivity in HSE06", "program": "dft", "known_error": "In our tests of r²SCAN on 200 measured infrared and Raman lines of 41 crystals, half of the frequencies were within 1.6% and nine in ten within 7%, soft ones worst, but no intensity was compared with a measurement; none of those tests was on a magnet."}, "notes": ["In our tests HSE06's electronic permittivity was 5% below the measured one in MnO, and 7 to 25% below PBEsol+U's in four oxides.", "By symmetry, the optical modes are 9Ag + 9Eg, seen in Raman spectra alone; and 9Au + 9Eu, seen in infrared spectra alone.", "The lines are at their harmonic, transverse frequencies. Stability away from Γ wasn't calculated. Intensities are areas, averaged over directions and for a mole of the formula as it's written. A relative one has the largest as 100, and is null where symmetry forbids the line. Brackets give the direction of the field that is absorbed. Only the main shares of the kinetic energy are given. A line with no motion named may still stretch bonds.", "The values leave out spin–orbit coupling.", "The remaining notes are on the crystal's structure and ground state.", "With spin–orbit coupling a gap in r²SCAN is usually too narrow, so it needn't be nearer the real one than the gap without.", "The magnetic orders were compared without spin–orbit coupling, which is strong on Ir, and can change which is lowest.", "r²SCAN can choose the wrong magnetic order, or give one to a crystal that really has none."], "caution": "The crystal's structure or ground state is in some doubt; see the notes after the results.", "structure": {"cell": {"a": 10.309, "c": 9.925}, "sites": [["La", "18f", 0.0478, 0.2556, 0.6489], ["Ir", "3a", 0, 0, 0], ["O", "18f", 0.0375, 0.2279, 0.405], ["O", "18f", 0.042, 0.1771, 0.8941]], "relaxed_in": "r²SCAN", "starting_structure": "a calculated one from the Alexandria database"}, "values": {"infrared_active_lines": 18, "strongest_line_cm-1": 316, "its_intensity_km_per_mol": 5873, "total_intensity_km_per_mol": 21249, "highest_polar_longitudinal_frequency_cm-1": 639, "lines": [{"frequency_cm-1": 84, "symmetry": "Eg", "relative_intensity": null, "raman_active": true, "kinetic_energy": "La 95%"}, {"frequency_cm-1": 96, "symmetry": "Au (∥ c)", "relative_intensity": 0, "raman_active": false, "kinetic_energy": "La 94%"}, {"frequency_cm-1": 107, "symmetry": "Ag", "relative_intensity": null, "raman_active": true, "kinetic_energy": "La 98%"}, {"frequency_cm-1": 110, "symmetry": "Eu (⊥ c)", "relative_intensity": 5, "raman_active": false, "kinetic_energy": "La 64%, Ir 26%"}, {"frequency_cm-1": 118, "symmetry": "Eg", "relative_intensity": null, "raman_active": true, "kinetic_energy": "La 97%"}, {"frequency_cm-1": 122, "symmetry": "Eu (⊥ c)", "relative_intensity": 19, "raman_active": false, "kinetic_energy": "La 56%, Ir 23%, O 21%"}, {"frequency_cm-1": 126, "symmetry": "Ag", "relative_intensity": null, "raman_active": true, "kinetic_energy": "La 98%"}, {"frequency_cm-1": 130, "symmetry": "Au (∥ c)", "relative_intensity": 7, "raman_active": false, "kinetic_energy": "Ir 56%, La 28%, O 15%", "motion": "shifts IrO₆ groups"}, {"frequency_cm-1": 167, "symmetry": "Ag", "relative_intensity": null, "raman_active": true, "kinetic_energy": "La 66%, O 34%"}, {"frequency_cm-1": 172, "symmetry": "Eu (⊥ c)", "relative_intensity": 4, "raman_active": false, "kinetic_energy": "La 94%"}, {"frequency_cm-1": 175, "symmetry": "Eg", "relative_intensity": null, "raman_active": true, "kinetic_energy": "O 86%", "motion": "turns IrO₆ groups"}, {"frequency_cm-1": 189, "symmetry": "Au (∥ c)", "relative_intensity": 0, "raman_active": false, "kinetic_energy": "La 95%"}, {"frequency_cm-1": 198, "symmetry": "Ag", "relative_intensity": null, "raman_active": true, "kinetic_energy": "O 65%, La 35%", "motion": "turns IrO₆ groups"}, {"frequency_cm-1": 214, "symmetry": "Eg", "relative_intensity": null, "raman_active": true, "kinetic_energy": "La 79%, O 21%"}, {"frequency_cm-1": 246, "symmetry": "Eu (⊥ c)", "relative_intensity": 5, "raman_active": false, "kinetic_energy": "O 97%", "motion": "bends IrO₆ groups"}, {"frequency_cm-1": 269, "symmetry": "Au (∥ c)", "relative_intensity": 62, "raman_active": false, "kinetic_energy": "O 88%", "motion": "stretches La–O"}, {"frequency_cm-1": 284, "symmetry": "Eg", "relative_intensity": null, "raman_active": true, "kinetic_energy": "O 95%", "motion": "stretches La–O"}, {"frequency_cm-1": 286, "symmetry": "Ag", "relative_intensity": null, "raman_active": true, "kinetic_energy": "O 99%", "motion": "stretches La–O"}, {"frequency_cm-1": 290, "symmetry": "Eu (⊥ c)", "relative_intensity": 59, "raman_active": false, "kinetic_energy": "O 94%", "motion": "stretches La–O"}, {"frequency_cm-1": 297, "symmetry": "Au (∥ c)", "relative_intensity": 5, "raman_active": false, "kinetic_energy": "O 97%", "motion": "bends IrO₆ groups"}, {"frequency_cm-1": 308, "symmetry": "Eg", "relative_intensity": null, "raman_active": true, "kinetic_energy": "O 93%", "motion": "stretches La–O"}, {"frequency_cm-1": 316, "symmetry": "Eu (⊥ c)", "relative_intensity": 100, "raman_active": false, "kinetic_energy": "O 88%", "motion": "stretches La–O"}, {"frequency_cm-1": 340, "symmetry": "Au (∥ c)", "relative_intensity": 2, "raman_active": false, "kinetic_energy": "O 89%", "motion": "bends IrO₆ groups"}, {"frequency_cm-1": 348, "symmetry": "Ag", "relative_intensity": null, "raman_active": true, "kinetic_energy": "O 100%", "motion": "bends IrO₆ groups"}, {"frequency_cm-1": 360, "symmetry": "Eu (⊥ c)", "relative_intensity": 10, "raman_active": false, "kinetic_energy": "O 78%, Ir 20%", "motion": "bends IrO₆ groups"}, {"frequency_cm-1": 363, "symmetry": "Au (∥ c)", "relative_intensity": 6, "raman_active": false, "kinetic_energy": "O 97%", "motion": "stretches La–O"}, {"frequency_cm-1": 365, "symmetry": "Ag", "relative_intensity": null, "raman_active": true, "kinetic_energy": "O 98%", "motion": "stretches La–O"}, {"frequency_cm-1": 369, "symmetry": "Eg", "relative_intensity": null, "raman_active": true, "kinetic_energy": "O 99%", "motion": "bends IrO₆ groups"}, {"frequency_cm-1": 406, "symmetry": "Au (∥ c)", "relative_intensity": 17, "raman_active": false, "kinetic_energy": "O 97%", "motion": "stretches La–O"}, {"frequency_cm-1": 439, "symmetry": "Ag", "relative_intensity": null, "raman_active": true, "kinetic_energy": "O 99%", "motion": "stretches La–O"}, {"frequency_cm-1": 484, "symmetry": "Eu (⊥ c)", "relative_intensity": 24, "raman_active": false, "kinetic_energy": "O 95%", "motion": "stretches La–O"}, {"frequency_cm-1": 484, "symmetry": "Eg", "relative_intensity": null, "raman_active": true, "kinetic_energy": "O 100%", "motion": "stretches La–O"}, {"frequency_cm-1": 525, "symmetry": "Au (∥ c)", "relative_intensity": 10, "raman_active": false, "kinetic_energy": "O 94%"}, {"frequency_cm-1": 527, "symmetry": "Eu (⊥ c)", "relative_intensity": 26, "raman_active": false, "kinetic_energy": "O 97%", "motion": "stretches La–O"}, {"frequency_cm-1": 566, "symmetry": "Eg", "relative_intensity": null, "raman_active": true, "kinetic_energy": "O 99%", "motion": "stretches La–O"}, {"frequency_cm-1": 674, "symmetry": "Ag", "relative_intensity": null, "raman_active": true, "kinetic_energy": "O 100%", "motion": "stretches Ir–O symmetrically"}]}, "ground_state": {"method": "r²SCAN", "program": "dft", "energy_above_hull_meV_per_atom": 0, "magnetic_order": "antiferromagnetic"}, "notes_on_the_results": {"notes": ["The Born charges, as means over directions and each element's atoms, are 4.29 for La, 6.82 for Ir and −2.71 for O.", "The remaining notes are on the crystal's structure and ground state.", "The ground state's band edges weren't searched for again with spin–orbit coupling, so its gap with that may be too wide.", "Without a U, the gap in r²SCAN of a compound with moments on an open d shell can be several times too narrow."]}, "run_times": {"this_property": ["r²SCAN finite-difference Γ-point phonons with their ground state (38 atoms, 50 k-points, spin-polarised): 46 min on 16 vCPUs (AMD EPYC).", "r²SCAN single point with Berry-phase polarisation, 20 runs (38 atoms, 5×5×5 k-mesh, spin-polarised): 4.0 to 13 min each on 16 vCPUs (AMD EPYC), summing to 3.7 h.", "HSE06 single point (38 atoms, 3×3×3 k-mesh, spin-polarised): 10 min on 16 vCPUs (AMD EPYC).", "HSE06 DFPT permittivity and Born charges with their ground state (38 atoms, 3×3×3 k-mesh, spin-polarised): 8.2 h on 32 vCPUs (AMD EPYC).", "Together these used 336 vCPU-hours."]}}